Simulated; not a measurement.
{"formula": "ZnCoP2O7", "space_group": "P2_1/c", "property": "electric field gradients and quadrupole couplings", "method": {"name": "r²SCAN+U (U = 2.3 eV on Co)", "program": "dft", "known_error": "In our tests on 74 crystals, none a known magnet or with a U, 83 quadrupole couplings lay typically 10% from the measured ones, but small ones can be far off, and in four salts with nearly degenerate d orbitals Fe's Mössbauer splittings were mostly 1.6 to 3 times too large."}, "notes": ["The gradients are for atoms at rest. Vzz is the tensor's principal value of largest size. A coupling is the size of eQVzz/h, for the isotope's tabulated quadrupole moment Q (Stone, IAEA, INDC(NDS)-0833, 2021). A site's number counts its element's sites in the structure's order.", "The gradients are those of the magnetic state, whose order, uneven filling of the orbitals or slight distortion can give a site a gradient or an asymmetry that the structure's symmetry forbids. Where it makes a site's atoms differ, the largest is given. An NQR line leaves out the hyperfine field of that order, which would split it.", "The remaining notes are on the crystal's structure and ground state.", "In our tests on oxides, the gap in r²SCAN with a U missed measured ones by 0.5 eV on average, and was about as often too wide as too narrow.", "r²SCAN+U can choose the wrong magnetic order, or give one to a crystal that really has none."], "caution": "The crystal's structure or ground state is in some doubt; see the notes after the results.", "structure": {"cell": {"a": 6.991, "b": 8.36, "c": 9.011, "beta": 113.16}, "sites": [["Zn", "4e", 0.1947, 0.058, 0.3161], ["Co", "4e", 0.2685, 0.0737, 0.8926], ["P", "4e", 0.0321, 0.7236, 0.9681], ["P", "4e", 0.4385, 0.7318, 0.258], ["O", "4e", 0.0179, 0.0899, 0.6566], ["O", "4e", 0.0543, 0.6135, 0.3997], ["O", "4e", 0.1237, 0.2317, 0.4515], ["O", "4e", 0.2493, 0.6692, 0.0999], ["O", "4e", 0.3803, 0.2398, 0.2965], ["O", "4e", 0.385, 0.61, 0.8097], ["O", "4e", 0.474, 0.5985, 0.3818]], "relaxed_in": "r²SCAN+U (U = 2.3 eV on Co)", "starting_structure": "a calculated one from the Materials Project"}, "values": {"sites": {"Zn": {"Vzz_1e21_V_per_m2": 7.03, "asymmetry": 0.08, "isotope": "67Zn", "quadrupole_coupling_size_MHz": 20.7, "highest_NQR_line_MHz": 6.21}, "Co": {"Vzz_1e21_V_per_m2": 8.72, "asymmetry": 0.59, "Vzz_axis": "at 72° to its shortest bond (to O)", "isotope": "59Co", "quadrupole_coupling_size_MHz": 88.6, "highest_NQR_line_MHz": 18.3}, "P1": {"Vzz_1e21_V_per_m2": 4.89, "asymmetry": 0.12}, "P2": {"Vzz_1e21_V_per_m2": 6.0, "asymmetry": 0.25}, "O1": {"Vzz_1e21_V_per_m2": 9.68, "asymmetry": 0.56, "isotope": "17O", "quadrupole_coupling_size_MHz": 5.99, "highest_NQR_line_MHz": 1.7}, "O2": {"Vzz_1e21_V_per_m2": 9.19, "asymmetry": 0.79, "isotope": "17O", "quadrupole_coupling_size_MHz": 5.69, "highest_NQR_line_MHz": 1.56}, "O3": {"Vzz_1e21_V_per_m2": 9.48, "asymmetry": 0.57, "isotope": "17O", "quadrupole_coupling_size_MHz": 5.87, "highest_NQR_line_MHz": 1.67}, "O4": {"Vzz_1e21_V_per_m2": 14.1, "asymmetry": 0.31, "isotope": "17O", "quadrupole_coupling_size_MHz": 8.73, "highest_NQR_line_MHz": 2.57}, "O5": {"Vzz_1e21_V_per_m2": 9.54, "asymmetry": 0.6, "isotope": "17O", "quadrupole_coupling_size_MHz": 5.91, "highest_NQR_line_MHz": 1.67}, "O6": {"Vzz_1e21_V_per_m2": 10.7, "asymmetry": 0.26, "isotope": "17O", "quadrupole_coupling_size_MHz": 6.63, "highest_NQR_line_MHz": 1.96}, "O7": {"Vzz_1e21_V_per_m2": 9.27, "asymmetry": 0.77, "isotope": "17O", "quadrupole_coupling_size_MHz": 5.74, "highest_NQR_line_MHz": 1.57}}}, "ground_state": {"method": "r²SCAN+U", "program": "dft", "energy_above_hull_meV_per_atom": 0, "magnetic_order": "antiferromagnetic"}, "notes_on_the_results": {"notes": ["By Löwdin's projections, Co's d orbitals hold 7.19 electrons, and dxy + dx²−y² − (dxz + dyz)/2 − dz² is +0.25, with z along the axis of Vzz. These counts move charge from anions to cations, so they compare only between sites with like neighbours, and to about 0.03 electron. A positive imbalance makes Vzz more positive, but uneven p orbitals, which aren't counted, often outweigh it.", "The remaining notes are on the crystal's structure and ground state.", "Learned potentials relaxed some other structures of this formula and put them higher, and DFT didn't calculate them, so one may still be lower.", "The electrons with a U may settle in several states, and this is the lowest that a search found in this cell."]}, "run_times": {"this_property": ["r²SCAN+U single point with electric field gradients (44 atoms, 72 k-points, spin-polarised): 51 s on 16 vCPUs (AMD EPYC).", "r²SCAN+U single point (44 atoms, 72 k-points, spin-polarised): 1.9 min on 16 vCPUs (AMD EPYC).", "Together these used 44 vCPU-minutes."]}}